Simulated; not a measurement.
{"material": "amorphous Si₇₀Ba₃₀ oxide", "family": "silicate glasses and oxynitrides", "design": {"base": "Si", "second": "Ba", "second_percent": 30, "third": null, "third_percent": 0, "fourth": null, "fourth_percent": 0, "nitrogen": 0}, "nominal_atomic_percent": {"Ba": 11.11, "O": 62.96, "Si": 25.93}, "method": "One cell of this glass, which learned potentials quenched from the melt and DFT then relaxed. One cell's values scatter about the glass's. Springs kept the hot anions from pairing. So fast a quench leaves more disorder than a real glass has, and the composition may really crystallise or unmix. VASP then calculated the cells in r²SCAN+rVV10 at one k-point, without spin. A cell counts as relaxed if no force is over 0.15 eV/Å. A learned potential proposes how the ions follow a strain or a field, and directions in which it slides are pinned. That can leave one cell's modulus a fifth too high. The moduli are Voigt's averages, an upper bound. Neighbours are counted within 1.32 times the cation's usual distance to its three nearest anions, and their means are over the cations. The mean bond length averages each kind of bond's median. The formation energy is from the elements' crystals and molecules, whose runs had their own cutoff and k-meshes, with no correction. The electrons' responses are plain r²SCAN's. The spectrum is of independent electrons on a finer mesh, with the empty bands raised by HSE06's shift. Tauc's line is fitted where α is 30,000 to 200,000 per cm, and no gap is given where it ends well below the cells' lowest transitions. The index is at 633 nm, from ε∞ in a finite field, with that spectrum's dispersion.", "check_against_measurements": {"summary": "Against measurements on dense films and bulk glasses of oxides and oxynitrides, this method's mean error, and its root-mean-square error in a change, were: density 1% low and 5% (45 cases); Young's modulus 18% low and 21% (29 cases); index 1% high and 3% (34 cases); dielectric constant κ 3% low and 37% (76 cases); Tauc gap 13% low and 23% (31 cases, and 1 with no value). Over amorphous materials of all sorts, they were 1% high and 2% for 50 bond lengths, and 1% high and 13% for 53 coordination numbers. No formation energy or thermal conductivity was compared.", "properties": {"density": {"bar": "met", "least_change_taken_as_resolved": "12%"}, "Young's modulus": {"bar": "missed, with an error in a change of 21% (23% among films), against a bar of 11% and 64% for predicting no change", "least_change_taken_as_resolved": "26%"}, "refractive index": {"bar": "missed, with an error in a change of 4.1% among films, against a bar of 3.5% and 19% for predicting no change", "least_change_taken_as_resolved": "7%"}, "dielectric constant κ": {"bar": "missed, with an error in a change of 37% (45% among films), against a bar of 15% and 90% for predicting no change", "least_change_taken_as_resolved": "57%"}, "Tauc gap": {"bar": "missed, with an error in a change of 23%, against a bar of 9% and 39% for predicting no change", "least_change_taken_as_resolved": "26%"}, "mean bond length": {"bar": "missed, with an error in a change of 2.7% among films, against a bar of 2% and 22% for predicting no change", "least_change_taken_as_resolved": "4%"}, "mean coordination number": {"bar": "missed, with an error in a change of 13% (15% among films), against a bar of 10% and 69% for predicting no change", "least_change_taken_as_resolved": "17%"}}}, "atoms_in_the_cell": {"Ba": 11, "O": 63, "Si": 26}, "density_g_per_cm3": 3.514, "youngs_modulus_gpa": 63.499, "mean_coordination": 5.054, "mean_bond_length_angstrom": 2.153, "formation_energy_ev_per_atom": -3.12, "static_dielectric_constant": 6.895, "refractive_index": 1.607, "tauc_gap_ev": 6.454, "bulk_modulus_gpa": 42.257, "shear_modulus_gpa": 25.408, "electronic_dielectric_constant": 2.544, "hse06_gap_between_levels_at_gamma_ev": 5.514, "failures": [], "structure_from_the_learned_potential": {"cubic_cell_side_angstrom": 11.602, "positions_angstrom": {"Ba": [[8.06, 7.255, 10.328], [1.307, 10.476, 10.579], [4.617, 8.249, 7.358], [4.201, 7.761, 0.582], [7.471, 3.486, 11.552], [8.326, 10.26, 5.066], [0.176, 2.095, 6.721], [3.32, 3.611, 1.141], [0.72, 6.698, 1.133], [0.929, 10.184, 6.79], [8.246, 3.399, 4.026]], "O": [[1.741, 9.336, 4.128], [4.259, 5.117, 4.714], [8.695, 2.951, 7.478], [8.18, 6.102, 2.605], [8.198, 7.726, 5.493], [8.876, 2.244, 1.69], [2.145, 8.001, 6.383], [2.308, 0.944, 6.848], [5.169, 1.846, 11.063], [6.461, 6.134, 0.538], [9.42, 7.551, 7.986], [9.977, 9.859, 6.85], [0.057, 2.262, 3.676], [2.901, 5.57, 11.225], [4.934, 0.718, 1.702], [2.97, 5.821, 8.595], [3.994, 1.034, 8.952], [11.251, 9.229, 9.119], [8.398, 4.836, 9.4], [11.283, 0.13, 5.065], [11.148, 3.226, 10.476], [8.082, 0.422, 7.78], [4.265, 3.598, 9.261], [8.739, 5.391, 6.732], [10.438, 7.181, 3.21], [1.392, 11.587, 2.931], [10.515, 0.874, 0.051], [4.82, 0.001, 4.28], [3.328, 3.885, 6.808], [4.579, 10.702, 11.257], [2.238, 7.893, 10.281], [6.892, 1.53, 4.905], [10.758, 4.378, 8.158], [3.666, 10.142, 2.471], [1.498, 9.263, 1.431], [8.939, 1.87, 9.857], [1.99, 3.701, 4.563], [2.736, 0.982, 0.161], [6.508, 11.052, 9.583], [8.614, 9.727, 9.117], [5.707, 6.682, 3.065], [4.995, 0.826, 6.684], [9.739, 7.136, 0.694], [6.842, 9.451, 0.188], [5.49, 8.546, 9.879], [8.428, 8.804, 2.287], [11.391, 0.945, 9.099], [10.398, 0.221, 2.61], [11.151, 4.753, 4.213], [6.346, 10.279, 2.621], [1.026, 4.191, 2.059], [1.586, 3.608, 8.758], [8.384, 11.276, 1.182], [1.187, 6.777, 4.165], [6.532, 2.323, 8.93], [6.431, 4.181, 2.319], [3.722, 7.635, 4.348], [0.636, 5.71, 9.974], [3.456, 10.387, 7.782], [4.386, 2.537, 4.756], [3.324, 5.963, 2.316], [10.708, 6.829, 5.836], [6.749, 9.828, 7.145]], "Si": [[6.643, 5.754, 2.089], [5.356, 1.266, 5.175], [4.999, 2.151, 9.449], [4.935, 11.101, 2.78], [4.216, 6.288, 3.58], [2.186, 7.917, 4.823], [3.642, 0.341, 7.486], [2.016, 10.088, 2.691], [9.097, 4.478, 8.028], [0.207, 4.255, 9.405], [7.46, 10.592, 8.317], [4.256, 0.626, 0.202], [2.217, 6.338, 9.99], [7.544, 9.966, 1.555], [11.231, 6.392, 4.403], [8.036, 1.855, 8.487], [9.173, 6.979, 6.453], [10.565, 1.674, 10.224], [3.059, 4.214, 8.351], [9.175, 7.318, 2.162], [5.843, 9.942, 10.539], [3.486, 3.786, 5.201], [0.028, 0.606, 3.601], [9.925, 9.138, 8.265], [9.536, 0.833, 1.38], [0.701, 3.751, 3.526]]}}, "structure_relaxed_by_dft": {"cubic_cell_side_angstrom": 11.536, "positions_angstrom": {"Ba": [[7.976, 7.214, 10.258], [1.324, 10.451, 10.535], [4.57, 8.187, 7.314], [4.172, 7.753, 0.571], [7.459, 3.491, 11.478], [8.283, 10.236, 5.009], [0.211, 2.136, 6.648], [3.385, 3.641, 1.179], [0.725, 6.655, 1.122], [0.91, 10.15, 6.802], [8.171, 3.379, 4.002]], "O": [[1.715, 9.267, 4.134], [4.272, 5.069, 4.665], [8.647, 2.925, 7.388], [8.133, 6.006, 2.596], [8.142, 7.688, 5.401], [8.825, 2.22, 1.688], [2.077, 7.943, 6.412], [2.332, 0.957, 6.746], [5.153, 1.85, 11.024], [6.406, 6.121, 0.536], [9.319, 7.492, 7.936], [9.907, 9.773, 6.803], [0.047, 2.233, 3.646], [2.877, 5.563, 11.148], [4.917, 0.703, 1.735], [2.972, 5.83, 8.522], [3.921, 1.082, 8.92], [11.166, 9.165, 9.095], [8.317, 4.806, 9.311], [11.177, 0.129, 5.06], [11.079, 3.234, 10.405], [8.034, 0.406, 7.697], [4.272, 3.631, 9.226], [8.652, 5.354, 6.64], [10.388, 7.11, 3.189], [1.407, 11.521, 2.953], [10.478, 0.871, 0.039], [4.776, 11.479, 4.311], [3.343, 3.862, 6.768], [4.521, 10.662, 11.193], [2.254, 7.907, 10.194], [6.909, 1.416, 4.87], [10.688, 4.38, 8.081], [3.649, 10.042, 2.474], [1.462, 9.212, 1.429], [8.898, 1.855, 9.777], [2.019, 3.633, 4.509], [2.711, 1.031, 0.215], [6.441, 11.015, 9.507], [8.535, 9.67, 9.07], [5.692, 6.693, 3.065], [5.019, 0.819, 6.702], [9.676, 7.02, 0.67], [6.768, 9.394, 0.175], [5.435, 8.502, 9.793], [8.383, 8.715, 2.247], [11.358, 0.954, 9.015], [10.347, 0.17, 2.581], [11.101, 4.692, 4.219], [6.325, 10.199, 2.627], [1.032, 4.169, 2.028], [1.584, 3.612, 8.697], [8.342, 11.19, 1.138], [1.201, 6.707, 4.169], [6.496, 2.313, 8.866], [6.308, 4.154, 2.304], [3.715, 7.598, 4.426], [0.626, 5.729, 9.886], [3.435, 10.34, 7.79], [4.432, 2.497, 4.743], [3.295, 6.007, 2.323], [10.646, 6.787, 5.817], [6.689, 9.747, 7.078]], "Si": [[6.58, 5.723, 2.086], [5.367, 1.207, 5.174], [4.97, 2.164, 9.411], [4.91, 11.007, 2.8], [4.204, 6.29, 3.59], [2.159, 7.862, 4.853], [3.63, 0.353, 7.46], [1.998, 10.014, 2.696], [9.028, 4.455, 7.941], [0.203, 4.267, 9.333], [7.392, 10.526, 8.247], [4.226, 0.647, 0.236], [2.209, 6.35, 9.912], [7.5, 9.887, 1.534], [11.176, 6.333, 4.393], [7.991, 1.835, 8.409], [9.096, 6.947, 6.389], [10.523, 1.673, 10.146], [3.062, 4.219, 8.304], [9.122, 7.229, 2.143], [5.776, 9.9, 10.458], [3.508, 3.737, 5.165], [0.019, 0.581, 3.592], [9.848, 9.07, 8.227], [9.491, 0.81, 1.361], [0.711, 3.708, 3.492]]}}, "run_times": ["melt and quench on the learned potential PET-MAD-S 1.6 (with VASP's single points, to correct its pressure), 6 runs (100 to 102 atoms): 6,418 to 8,097 s each on 4 vCPUs (AMD EPYC).", "r²SCAN+rVV10 relaxation in VASP, 6 runs (100 to 102 atoms): 406 to 955 s each on 16 vCPUs (AMD EPYC, Intel Xeon).", "r²SCAN response to a field in VASP, 4 runs (100 atoms): 1,540 to 2,280 s each on 16 vCPUs (AMD EPYC).", "r²SCAN+rVV10 force constants in VASP, 4 runs (100 atoms): 793 to 1,012 s each on 16 vCPUs (AMD EPYC).", "r²SCAN+rVV10 elastic constants in VASP, 6 runs (100 to 102 atoms): 1,053 to 1,857 s each on 16 vCPUs (AMD EPYC).", "HSE06 levels in VASP, 4 runs (100 atoms): 206 to 255 s each on 16 vCPUs (AMD EPYC, Intel Xeon).", "r²SCAN optical spectrum in VASP, 4 runs (100 atoms): 782 to 1,418 s each on 16 vCPUs (AMD EPYC)."]}